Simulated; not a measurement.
{"subject": "Segregation of In to the coincidence interface of Mo(110) with TiN(001)", "series": ["Guests at the coincidence interface of Mo(110) with TiN(001), in which the guest changes", "In at the interfaces of Mo (bcc), in which the other material or the faces that meet changes"], "method": "Plane-wave PAW r²SCAN, at a cutoff of 510 eV, with no spin–orbit coupling, zero-point energy or entropy. The periodic cell has 150 sites and one guest for every 0.84 nm² of the interface, 8.2 Å from its images. Its size is fixed, and its second interface, whose atoms are held, is 13.4 Å away across the Mo. The learned potential PET-MAD proposed forms at the interface from 26 starts. r²SCAN relaxed 7 of those forms, mostly the likeliest to be lowest. The perfect crystal, in a cell of 128 sites, was searched likewise. The starts had the guest both on sites and in holes, and an atom that it replaces goes to the perfect crystal. A guest beside a vacancy wasn't tried, and a large one may lie lower there. Nor was it tried on the sites of the TiN or inside that, where it may lie lower. Relaxations ran to 0.015 eV/Å, looser than the program's default, on 5 k-points with a Gaussian smearing of 0.25 eV. Each energy is a single point on 30 k-points, at a smearing of 0.15 eV, with a search for lower electronic states, extrapolated to no smearing. In those the program solves a few k-points and interpolates to the rest, which isn't its default, and the search's trials take a coarser mesh. The other cells' meshes are about as dense. The other methods are such single points on r²SCAN's lowest structures, scaled to their own volume of Mo: PBEsol (480 eV, lengths × 0.9932) and RPBE (480 eV, lengths × 1.008). Neighbours are an element's atoms up to 1.25 times as far as its nearest. A segregation energy is a form's energy less that of the guest's lowest form in the perfect crystal, so a negative one means that the interface binds it. Whether the guest would dissolve or precipitate isn't tested.", "known_errors": "In our tests on 6 cases at interfaces, twice the area moved the lowest segregation energy by 0.04 eV on average (8% of the mean size, and at most 0.11 eV), and the change in the work of separation by 0.07 eV on average (8% of the mean size, and at most 0.18 eV). Harder searches on other potentials found a form over 0.05 eV lower, in the bulk or at the interface, in none of 20 random cases, and on the faces in 4 of 20. None of those tests had a compound wire or SiO2. ", "lab_check": "Too few measurements could be compared to pass or fail our segregation energies at interfaces. Against the only one, a loosely measured enthalpy at Al's interface with Al₂O₃, r²SCAN bound the guest too weakly, by 57% of the measured size.", "clean_interface": {"method": "r²SCAN", "surface_cells_of_wire_and_partner": [12, 10], "angle_between_their_shortest_lattice_vectors_deg": 26.2, "wire_strain_percent": 0, "partner_principal_strains_percent": [-1.9, -4.1], "wire_thickness_A": 13.4, "partner_thickness_A": 8.8, "wire_atoms_in_a_full_layer": 12, "wire_atoms_added_at_the_interface": -2, "wires_outer_layers": [{"atoms": 10, "spacing_from_the_partners_first_layer_A": 2.15}], "pairs_across_the_interface": {"Mo-N": {"shortest_A": 2.19, "within_2.7_A": {"pairs_per_nm2": 11.9, "mean_A": 2.21}}, "Mo-Ti": {"shortest_A": 2.7, "within_3.77_A": {"pairs_per_nm2": 47.5, "mean_A": 2.96}}}, "parted_face": "The faces keep the interface's own arrangement or number of atoms, so they aren't both perfect.", "work_of_adhesion_against_a_perfect_face_J_m2": 2.2, "work_of_parting_one_layer_within_the_wire_J_m2": 5.0, "found_by": "learned potentials' searches over translations and the number of the wire's atoms, with the lowest forms relaxed in r²SCAN. The orientation and termination were chosen, and the interface was kept sharp."}, "in_the_perfect_crystal": [{"form": "in place of Mo", "r²SCAN": {"site_without_the_guest": {"neighbours": "14 Mo at a mean 2.91 Å", "Voronoi_volume_A3": 15.6}, "guest_to_neighbours_A": {"Mo": [2.8, 2.8, 2.81, 2.81, 2.81, 2.81, 2.81, 2.81, 3.13, 3.13, 3.13, 3.13, 3.13, 3.13]}, "guest_Voronoi_volume_A3": 16.5, "largest_move_of_the_host_A": 0.08, "guest_Bader_charge_e": -0.07}}], "at_the_interface": [{"form": "in place of Mo, 3.2 Å from the plane", "such_places_per_nm2": 2.37, "r²SCAN": {"site_without_the_guest": {"neighbours": "12 Mo at a mean 2.88 Å", "Voronoi_volume_A3": 16.6}, "guest_to_neighbours_A": {"Mo": [2.79, 2.81, 2.81, 2.82, 2.82, 2.9, 2.9, 2.93, 3.18, 3.24, 3.25, 3.27]}, "guest_Voronoi_volume_A3": 18.9, "largest_move_of_the_host_A": 0.45, "guest_Bader_charge_e": 0.04, "segregation_energy_eV": -0.52}}, {"form": "in place of Mo, 1.1 Å from the plane", "such_places_per_nm2": 2.37, "r²SCAN": {"site_without_the_guest": {"neighbours": "1 N at a mean 2.19 Å, 7 Mo at a mean 2.89 Å and 4 Ti at a mean 2.94 Å", "Voronoi_volume_A3": 16.6}, "guest_to_neighbours_A": {"N": [2.39], "Mo": [2.73, 2.82, 2.83, 2.95, 3.01, 3.02], "Ti": [2.84, 3.0, 3.09, 3.24]}, "guest_Voronoi_volume_A3": 18.4, "largest_move_of_the_host_A": 0.18, "guest_Bader_charge_e": -0.07, "segregation_energy_eV": -0.51}}, {"form": "in place of Mo, 1.1 Å from the plane (the roomiest site)", "such_places_per_nm2": 2.37, "r²SCAN": {"site_without_the_guest": {"Voronoi_volume_A3": 17.2}, "guest_to_neighbours_A": {"N": [2.41], "Mo": [2.73, 2.83, 2.83, 2.99, 3.05, 3.07, 3.35], "Ti": [2.86, 2.97, 3.16, 3.2]}, "guest_Voronoi_volume_A3": 18.5, "largest_move_of_the_host_A": 0.14, "guest_Bader_charge_e": -0.05, "segregation_energy_eV": -0.39}}, {"form": "in place of Mo, 1.0 Å from the plane", "such_places_per_nm2": 2.37, "r²SCAN": {"site_without_the_guest": {"neighbours": "1 N at a mean 2.22 Å, 7 Mo at a mean 2.87 Å and 4 Ti at a mean 2.95 Å", "Voronoi_volume_A3": 16.0}, "guest_to_neighbours_A": {"N": [2.51], "Mo": [2.61, 2.81, 2.92, 2.99, 2.99, 3.02, 3.04], "Ti": [2.78, 2.92, 3.27, 3.4]}, "guest_Voronoi_volume_A3": 17.4, "largest_move_of_the_host_A": 0.19, "guest_Bader_charge_e": -0.06, "segregation_energy_eV": -0.33}}, {"form": "in place of Mo, 3.3 Å from the plane", "such_places_per_nm2": 2.37, "r²SCAN": {"site_without_the_guest": {"neighbours": "14 Mo at a mean 2.93 Å", "Voronoi_volume_A3": 16.1}, "guest_to_neighbours_A": {"Mo": [2.8, 2.8, 2.82, 2.84, 2.85, 2.86, 2.87, 2.88, 2.98, 3.06, 3.17, 3.19, 3.23, 3.26]}, "guest_Voronoi_volume_A3": 17.1, "largest_move_of_the_host_A": 0.12, "guest_Bader_charge_e": -0.08, "segregation_energy_eV": -0.3}}, {"form": "in place of Mo, 1.1 Å from the plane", "such_places_per_nm2": 2.37, "r²SCAN": {"site_without_the_guest": {"neighbours": "1 N at a mean 2.23 Å, 7 Mo at a mean 2.92 Å and 4 Ti at a mean 2.98 Å", "Voronoi_volume_A3": 16.9}, "guest_to_neighbours_A": {"N": [2.46], "Mo": [2.66, 2.86, 2.95, 3.0, 3.09, 3.09, 3.1, 3.23], "Ti": [2.86, 2.9, 3.26, 3.35]}, "guest_Voronoi_volume_A3": 18.2, "largest_move_of_the_host_A": 0.14, "guest_Bader_charge_e": -0.01, "segregation_energy_eV": -0.29}}, {"form": "in place of Mo, 3.3 Å from the plane (the tightest site)", "such_places_per_nm2": 2.37, "r²SCAN": {"site_without_the_guest": {"neighbours": "12 Mo at a mean 2.86 Å", "Voronoi_volume_A3": 15.7}, "guest_to_neighbours_A": {"Mo": [2.67, 2.71, 2.77, 2.78, 2.8, 2.82, 2.84, 2.95, 3.09, 3.1, 3.1, 3.11]}, "guest_Voronoi_volume_A3": 16.7, "largest_move_of_the_host_A": 0.22, "guest_Bader_charge_e": -0.2, "segregation_energy_eV": 0.0}}], "lowest_form": {"segregation_energy_eV": {"r²SCAN": -0.52, "PBEsol": -0.55, "RPBE": -0.57}, "agreement": "The methods agree on the sign. In r²SCAN, PBEsol and RPBE the interface binds the guest. They span 0.05 eV, or 9% of the largest."}, "cohesion": {"method": "The cell is parted between its two materials by 13 Å of vacuum, with a dipole correction, and relaxed. The change in the work of separation is the guest's energy on the faces less that in its lowest form at the interface (Rice and Wang's measure), so a positive one strengthens it and a negative one embrittles it. This is ideal brittle parting, with no plasticity, and it matters only as far as the guest gathers there. r²SCAN relaxed 7 of the potential's forms on the faces. Some places that would also draw an added Mo atom out of the perfect crystal aren't counted for an added guest. The two materials stay joined at the cell's second interface.", "lab_check": "This sort missed its lab check, of the sign of a guest's effect on adhesion. With the guest in the lowest form that counted on either face, r²SCAN (in some cases r²SCAN+rVV10) had the right sign in 12 of 13 cases where it lowers a measured adhesion, and in 6 of 11 where it raises one (3 of 11 before we found values on oxides' faces unsound, and stopped counting them). With the guest kept on the wire's face those were 9 of 13 and 9 of 11. Most of the measurements are loose, and a bare face can be far more reactive than a real one.", "doubts": ["Some of these results are doubtful; see the notes after them."], "with_the_guest_on_the_face_of_the_wire": {"form": "in place of Mo, 0.2 Å beyond the outermost plane of the face of Mo", "r²SCAN": {"site_without_the_guest": {"neighbours": "5 Mo at a mean 2.64 Å"}, "guest_off_that_site_A": 0.51, "guest_to_neighbours_A": {"Mo": [2.91, 2.92, 2.94, 2.95, 3.11, 3.15, 3.21, 3.36]}, "largest_move_of_the_host_A": 0.17, "guest_Bader_charge_e": -0.13, "change_in_work_function_eV": 0.07, "segregation_energy_eV": -2.57}, "change_in_work_of_separation_eV_per_guest": {"r²SCAN": -2.05, "PBEsol": -2.06, "RPBE": -1.97}, "at_this_coverage": {"r²SCAN": {"J_m2": -0.39, "percent_of_the_clean_work": -13.1}}, "agreement": "The methods agree on the sign. In r²SCAN, PBEsol and RPBE it lowers the work of separation of the interface. They span 0.09 eV, or 4% of the largest."}, "with_the_guest_on_the_face_of_the_other_material": {"form": "added, 2.3 Å beyond the outermost plane of the face of TiN", "r²SCAN": {"guest_to_neighbours_A": {"N": [2.33], "Ti": [3.19, 3.2, 3.2, 3.21]}, "largest_move_of_the_host_A": 0.06, "guest_Bader_charge_e": 0.02, "change_in_work_function_eV": 0.66, "segregation_energy_eV": 0.0}, "change_in_work_of_separation_eV_per_guest": {"r²SCAN": 0.52, "PBEsol": 0.62, "RPBE": 0.36}, "at_this_coverage": {"r²SCAN": {"J_m2": 0.1, "percent_of_the_clean_work": 3.3}}, "agreement": "The methods agree on the sign. In r²SCAN, PBEsol and RPBE it raises the work of this parting, which isn't the easiest. They span 0.26 eV, or 42% of the largest."}, "notes_on_the_results": {"doubts": ["Relaxed again without the guest, the host of the form on the Mo ends in another form, 1.51 eV below the clean parted cell in r²SCAN. The guest's energies there count from that host. If it takes that form only once the guest has gone, they're too high by as much.", "So its faces are metastable, and the value of a guest that disturbs them is unsure by up to about 1.6 eV."]}}, "structure": {"about": "The lowest form at the interface, relaxed in r²SCAN, in Å, from the guest outwards. The interface is normal to z.", "cell": [[8.186, 0.0, 0.0], [1.819, 10.29, 0.0], [0.0, 0.0, 22.202]], "atoms": "In 0.00 0.00 0.00; Mo 2.78 -0.07 -0.21; Mo -1.60 1.11 2.02; Mo 0.88 -2.66 -0.22; Mo -2.81 0.00 -0.21; Mo -0.94 2.66 -0.15; Mo 1.59 -1.38 1.99; Mo 0.89 1.30 -2.44; Mo -0.96 -1.31 -2.44; Mo 1.86 2.56 -0.21; Mo 1.76 -1.28 -2.40; Mo -1.89 -2.63 -0.15; Mo -1.83 1.27 -2.39; Mo 0.75 2.89 2.11; Mo -0.64 -3.29 2.06; Mo 3.25 1.20 1.98; Mo -3.22 -1.44 1.95; Ti 1.03 0.82 4.10; Ti -0.97 -1.22 4.02; N -1.04 0.83 4.13; N 1.10 -1.23 4.12; Mo 3.61 -2.58 -0.22; Mo -0.03 3.86 -2.40; Mo 3.62 1.28 -2.44; Mo -0.03 -3.88 -2.41; Mo -3.67 -1.30 -2.44; Mo -0.04 0.01 -4.64; Mo -2.94 3.32 2.11; Mo 2.93 -3.62 2.03; Mo 4.52 2.52 -0.19; Mo 0.89 5.11 -0.16; N 0.97 2.86 4.26; Ti -1.07 2.91 4.22; Ti -3.09 0.84 4.17; N 3.08 0.83 4.18; N -3.01 -1.23 4.17; Mo 2.69 3.85 -2.42; Mo 2.69 -3.87 -2.43; Mo -2.75 3.86 -2.42; Mo -2.75 -3.87 -2.43; Ti 3.15 -1.24 4.14; Mo 2.68 0.01 -4.63; Mo 0.86 -2.56 -4.65; Mo -0.94 2.58 -4.64; Mo -2.75 0.00 -4.65; N -0.90 -3.27 4.22; Ti 1.13 -3.32 4.17; Mo -1.92 5.13 -0.23; Mo -0.79 5.06 2.09; Mo 1.77 2.58 -4.64; Mo -1.85 -2.57 -4.65; Mo 2.73 4.60 2.12; Ti 3.04 2.87 4.20; N -3.12 2.92 4.28; Ti -2.96 -3.28 4.14; N 3.18 -3.32 4.22; Mo 3.63 5.14 -0.21; Mo 3.61 -2.56 -4.62; N 1.04 0.81 6.27; Ti -1.01 0.81 6.28; N -0.96 -1.23 6.23; Ti 1.09 -1.23 6.26; Ti 0.94 4.94 4.24; N -1.09 4.97 4.26; Mo 4.52 2.57 -4.62; Mo -0.95 -5.14 -4.64; Ti 0.98 2.86 6.34; Ti 3.08 0.82 6.29; N -1.06 2.87 6.36; Ti -3.01 -1.25 6.28; Mo 0.84 1.31 -6.90; N -3.05 0.82 6.32; Mo -0.95 -1.27 -6.93; N 3.13 -1.24 6.29; Mo 1.78 -5.14 -4.64; Ti -0.91 -3.27 6.31; N 2.98 4.92 4.29; Mo 1.77 -1.31 -6.84; N 1.13 -3.29 6.33; Mo -1.86 1.33 -6.88; Ti -3.15 4.95 4.27; N 3.03 2.87 6.36; Ti -3.10 2.88 6.37; N -2.96 -3.29 6.30; Ti 3.17 -3.30 6.33; Mo 3.60 1.28 -6.82; Mo -3.66 -5.14 -4.64; Mo -3.67 -1.23 -6.84; Mo -0.04 -3.87 -6.89; Mo -0.04 3.88 -6.90; N 0.95 4.93 6.37; Ti -1.09 4.95 6.36; Mo 2.68 -3.82 -6.83; Mo 2.66 3.88 -6.85; Mo -2.74 3.87 -6.85; Mo -2.74 -3.84 -6.90; N -1.00 0.81 8.45; Ti 1.05 0.80 8.46; Ti -0.96 -1.24 8.44; Ti 2.98 4.93 6.38; N 1.09 -1.25 8.44; N -3.15 4.93 6.38; Mo -0.02 0.02 -9.02; N 1.00 2.87 8.50; N -3.01 -1.25 8.45; Ti -1.05 2.86 8.53; N 3.09 0.80 8.48; Ti -3.06 0.80 8.50; N -0.91 -3.30 8.45; Ti 3.13 -1.24 8.48; Ti 1.14 -3.29 8.51; Mo 2.63 -0.04 -8.97; Ti 3.05 2.85 8.52; N -3.10 2.86 8.54; Mo 1.85 2.59 -9.00; Ti -2.97 -3.29 8.46; Mo -1.89 -2.54 -9.02; Mo -2.75 0.14 -9.18; Mo 0.84 -2.66 -9.18; N 3.18 -3.30 8.50; Mo -0.96 2.66 -9.29; N -1.10 4.92 8.51; Ti 0.96 4.93 8.54; Mo 3.65 -2.47 -8.97; Mo 4.44 2.59 -8.92; N 3.00 4.93 8.54; Ti -3.15 4.94 8.51; Mo 1.84 -5.10 -8.92; N -0.95 -1.26 10.46; N 1.04 0.80 10.52; Mo 0.87 5.11 -9.29; Ti -1.01 0.75 10.58; Ti 1.13 -1.20 10.63; Mo -3.75 -5.11 -9.00; Ti 0.98 2.84 10.63; Ti -0.90 -3.26 10.58; N -3.02 0.75 10.68; N -1.03 2.83 10.71; Ti -3.03 -1.31 10.63; N 3.14 -1.26 10.63; Ti 3.13 0.85 10.73; N 1.12 -3.26 10.68; N -2.95 -3.31 10.52; Ti -3.05 2.89 10.69; N 3.04 2.85 10.72; Ti 3.15 -3.36 10.73; Ti -1.06 4.94 10.63; N 0.95 4.95 10.71; Ti 2.96 4.89 10.69; N -3.13 4.93 10.72"}, "run_times": ["relaxations with the learned potential PET-MAD, which propose the guest's sites, 3 runs (128 to 150 atoms): 96 to 167 s each on 16 vCPUs (AMD EPYC, Intel Xeon).", "r²SCAN relaxation, 13 runs (128 to 150 atoms): 151 to 674 s each on 8 vCPUs (AMD EPYC, Intel Xeon).", "r²SCAN single point, with a search for lower electronic states, in the DFT code, 2 runs (128 to 150 atoms): 35 to 75 s each on one H200.", "r²SCAN single point, with a search for lower electronic states, in the DFT code, 13 runs (128 to 151 atoms): 499 to 1,984 s each on 16 vCPUs (AMD EPYC, AMD EPYC 9755, Intel Xeon).", "PBEsol stresses of the perfect crystal, for its lattice, in the DFT code (1 atoms): 5 s on 16 vCPUs (AMD EPYC).", "PBEsol single point, with a search for lower electronic states, in the DFT code, 3 runs (128 to 150 atoms): 269 to 1,128 s each on 16 vCPUs (AMD EPYC, Intel Xeon).", "RPBE stresses of the perfect crystal, for its lattice, in the DFT code (1 atoms): 4 s on 16 vCPUs (AMD EPYC).", "RPBE single point, with a search for lower electronic states, in the DFT code, 3 runs (128 to 150 atoms): 164 to 761 s each on 16 vCPUs (AMD EPYC, Intel Xeon).", "PBEsol single point, with a search for lower electronic states, in the DFT code, 2 runs (150 atoms): 24 to 35 s each on one H200.", "RPBE single point, with a search for lower electronic states, in the DFT code, 2 runs (150 atoms): 24 to 41 s each on one H200.", "r²SCAN relaxation (150 atoms): 21 s on one H200.", "r²SCAN relaxation, 10 runs (150 to 151 atoms): 368 to 1,395 s each on 16 vCPUs (AMD EPYC, AMD EPYC 9755, Intel Xeon).", "r²SCAN single point, with a search for lower electronic states, in the DFT code (150 atoms): 74 s on one H100.", "PBEsol single point, with a search for lower electronic states, in the DFT code, 4 runs (150 to 151 atoms): 37 to 42 s each on one H100.", "RPBE single point, with a search for lower electronic states, in the DFT code, 4 runs (150 to 151 atoms): 38 to 54 s each on one H100."]}